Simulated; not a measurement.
{"formula": "Ca2LaMn3O9", "space_group": "Pnma", "property": "band gap", "method": {"name": "HSE06, without phonons or spin–orbit coupling", "program": "dft", "known_error": "In our tests HSE06 and r²SCAN disagreed on which magnets are half-metals, as on Co₂MnSi and Co₂FeSi, and we have no test of one spin's gap against measurement."}, "notes": ["HSE06 exaggerates a metal's splitting of the spins, and can make a half-metal of one that really has no such gap, or no moments.", "The calculation keeps the crystal's symmetry, so it could miss a gap that needs orbitals or charges to order, or atoms to pair.", "The remaining notes are on the crystal's structure and ground state.", "r²SCAN+U can choose the wrong magnetic order, or give one to a crystal that really has none."], "caution": "The crystal's structure or ground state is in some doubt; see the notes after the results.", "structure": {"cell": {"a": 16.156, "b": 7.574, "c": 5.371}, "sites": [["Ca", "4c", 0.0132, 0.25, 0.4898], ["Ca", "4c", 0.1777, 0.25, -0.0015], ["La", "4c", 0.3393, 0.25, 0.4912], ["Mn", "4a", 0, 0, 0], ["Mn", "8d", 0.1646, 0.0018, 0.494], ["O", "4c", 0.1649, 0.25, 0.5615], ["O", "4c", 0.3303, 0.25, 0.9407], ["O", "4c", 0.4929, 0.25, 0.5752], ["O", "8d", 0.0719, 0.5365, 0.714], ["O", "8d", 0.095, 0.0389, 0.208], ["O", "8d", 0.2416, 0.5273, 0.7667]], "relaxed_in": "r²SCAN+U (U = 1.7 eV on Mn)", "starting_structure": "a calculated one from the Materials Project"}, "values": {"band_gap_eV": 0.0, "gap_of_one_spin_eV": 4.1, "sizes_of_the_largest_moments_within_atomic_spheres_μB": {"Mn": 2.98}}, "ground_state": {"method": "r²SCAN+U", "program": "dft", "energy_above_hull_meV_per_atom": 2, "band_gap_eV": 0.0, "magnetic_order": "ferromagnetic"}, "notes_on_the_results": {"notes": ["It is a half-metal in HSE06: the minority spin has a gap of 4.10 eV, with the Fermi level about 2.2 eV above the gap's lower edge.", "In r²SCAN+U it is a half-metal too.", "The remaining notes are on the crystal's structure and ground state.", "The gap depends on the magnetic order: on the k-points of the final runs in r²SCAN+U, an order with opposed spins at +7.1 meV per Mn has a gap of about 0.4 eV, where the given order has none.", "The ground state's Fermi level lies about 0.8 eV above a gap of about 0.6 eV, with 4 electrons between them for every 60 atoms.", "The crystal comes out as a metal with its U, which suits insulators: a U favours moments, and an order of charges or orbitals that would open a gap can be missed."]}, "run_times": {"this_property": ["HSE06 single point with band energies, 2 runs (60 atoms, 12 k-points, bands at 12 k-points, spin-polarised): 3.8 to 11 min each on 32 vCPUs (Intel Xeon).", "PBEsol+U single point, 6 runs (60 atoms, 6 k-points, spin-polarised): 37 to 75 s each on 4 vCPUs (Intel Xeon), summing to 5.2 min.", "PBEsol+U search for the lowest filling of the orbitals (60 atoms, 6 k-points, spin-polarised, light settings): 4.3 min on 4 vCPUs (Intel Xeon).", "Together these used 8.3 vCPU-hours."]}}